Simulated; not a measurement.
{"formula": "Tl3Cr2HfS6", "space_group": "C2/m", "property": "Bader charges", "method": {"name": "r²SCAN, with Bader's analysis of the density", "program": "our DFT code", "known_error": "In our tests on over 100 crystals, our DFT code's and VASP's mean charges of an element differed by 0.01 e in the median, and by about 0.3 e at most, in perchlorates, where our DFT code's match a calculation with all the electrons."}, "notes": ["A Bader charge is not an oxidation state: in a salt it's usually smaller, and in an alloy it also counts how the atoms share the space.", "Our own script averages the atoms' charges, and gives any maximum of the density on a bond between two like atoms of a non-metal or metalloid to those atoms.", "Electrons between the atoms, as in an electride, count as an atom's unless the density has a maximum there.", "The values leave out spin–orbit coupling.", "The remaining notes are on the crystal's structure and ground state.", "A non-collinear magnetic order, of which none was calculated, may be lower.", "Without a U, r²SCAN can turn an insulating sulfide or selenide with moments into a metal, as r²SCAN did GaV₄S₈ in our tests, though most such metals had no gap in HSE06 either.", "r²SCAN can give a metal moments that are too large, or that the real one lacks, and can choose the wrong order."], "caution": "The crystal's structure or ground state is in some doubt; see the notes after the results.", "values": {"mean_charges_e": {"Tl": 0.47, "Cr": 1.4, "Hf": 2.26, "S": -1.08}, "mean_basin_volumes_Å3": {"Tl": 28.7, "Cr": 9.8, "Hf": 12.1, "S": 24.4}}, "structure": {"cell": {"a": 6.157, "b": 10.679, "c": 8.324, "beta": 105.32}, "sites": [["Tl", "2a", 0, 0, 0], ["Tl", "4g", 0, 0.3329, 0], ["Cr", "4h", 0, 0.1665, 0.5], ["Hf", "2d", 0, 0.5, 0.5], ["S", "4i", 0.2142, 0, 0.6707], ["S", "8j", 0.2342, 0.3267, 0.6708]], "relaxed_in": "r²SCAN", "starting_structure": "a calculated one from the Alexandria database"}, "ground_state": {"method": "r²SCAN", "program": "our DFT code", "energy_above_hull_meV_per_atom": 12, "magnetic_order": "ferromagnetic", "kind_of_order_is_decided_in_this_method": false}, "notes_on_the_results": {"notes": ["The remaining notes are on the crystal's structure and ground state.", "The magnetic order is undecided, since the lowest states are too close to rank with confidence."]}, "run_times": {"this_property": ["Our DFT code, r²SCAN single point with Bader charges (12 atoms, 384 k-points, spin-polarised): 96 s on 16 vCPUs (Intel Xeon)."]}}